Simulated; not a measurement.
{"formula": "AcCdIO6", "space_group": "P312", "property": "effective masses", "method": {"name": "r²SCAN without spin–orbit coupling or phonons, as the bare bands' conductivity masses, averaged over each edge's carriers at 300 K", "program": "The DFT code and BoltzTraP2 26.3.1"}, "notes": ["A carrier's mass is the harmonic mean over directions.", "The distance to the next band is the least at one k-point, among the states within 0.1 eV of the edge.", "Spin–orbit coupling on its heavy atoms can change the masses markedly.", "Coordinates of k are in the reciprocal axes of the conventional cell.", "The remaining notes are on the crystal's structure and ground state.", "The gap in r²SCAN is typically 20 to 30% too narrow, by our tests."], "caution": "Some of these results are doubtful; see the notes after them.", "structure": {"cell": {"a": 5.552, "c": 5.174}, "sites": [["Cd", "1a", 0, 0, 0], ["Ac", "1d", "1/3", "2/3", 0.5], ["I", "1e", "2/3", "1/3", 0], ["O", "6l", 0.3864, 0.0579, 0.7901]], "relaxed_in": "r²SCAN", "starting_structure": "a calculated one from the Alexandria database"}, "values": {"electron_mass_mₑ": 0.5, "electron_masses_by_direction_mₑ": {"in the ab plane": 0.5, "along c": 0.52}, "electron_density_of_states_mass_mₑ": 0.49, "effective_density_of_conduction_states_at_300_K_per_cm3": 8.6e+18, "conduction_bottom_at": "Γ", "distance_to_the_next_conduction_band_eV": 3.08, "hole_mass_mₑ": 6.3, "hole_masses_by_direction_mₑ": {"in the ab plane": 6.5, "along c": 5.8}, "hole_density_of_states_mass_mₑ": 12, "effective_density_of_valence_states_at_300_K_per_cm3": 1.1e+21, "valence_top_at": "near k = (0.18, 0, 0)", "distance_to_the_next_valence_band_eV": 0.0}, "ground_state": {"method": "r²SCAN", "program": "dft", "energy_above_hull_meV_per_atom": 0, "magnetic_order": "none"}, "notes_on_the_results": {"on_the_method": {"known_error": "We have no test on bands as narrow as its holes', whose masses depend strongly on the functional, and whose real carriers often hop as small polarons, while in our tests the electrons' masses of 12 semiconductors were 8% off HSE06's."}}, "run_times": {"this_property": ["r²SCAN single point with band energies, 3 runs (9 atoms, 80 k-points): from 15 s (bands at 1 k-point) to 28 s (bands at 42 k-points) on 4 vCPUs (Intel Xeon), summing to 71 s.", "r²SCAN single point with band energies, 3 runs (9 atoms, 80 k-points): from 10 s (bands at 239 k-points) to 22 s (bands at 320 k-points) on 16 vCPUs, summing to 50 s.", "BoltzTraP2, band interpolation and Boltzmann transport (9 atoms, 4 bands, 322 irreducible k-points): 8 s on 4 vCPUs (AMD EPYC).", "Together these used 19 vCPU-minutes."]}}